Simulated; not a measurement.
{"formula": "Ti6SiC4", "space_group": "Cmcm", "property": "Bader charges", "method": {"name": "r²SCAN, with Bader's analysis of the density", "program": "our DFT code", "known_error": "In our tests on over 100 crystals, our DFT code's and VASP's mean charges of an element differed by 0.01 e in the median, and by about 0.3 e at most, in perchlorates, where our DFT code's match a calculation with all the electrons."}, "notes": ["Sites are numbered by element in the order of the structure's list, and are given only where an element's atoms differ by 0.05 e or more.", "A Bader charge is not an oxidation state: in a salt it's usually smaller, and in an alloy it also counts how the atoms share the space.", "Our own script averages the atoms' charges, and gives any maximum of the density on a bond between two like atoms of a non-metal or metalloid to those atoms.", "Electrons between the atoms, as in an electride, count as an atom's unless the density has a maximum there."], "structure": {"cell": {"a": 3.111, "b": 10.301, "c": 16.178}, "sites": [["Ti", "4a", 0, 0, 0], ["Ti", "4c", 0, 0.1447, 0.25], ["Ti", "8f", 0, 0.274, 0.5781], ["Ti", "8f", 0, 0.4633, 0.1495], ["Si", "4c", 0, 0.8392, 0.25], ["C", "8f", 0, 0.0909, 0.1223], ["C", "8f", 0, 0.3612, 0.0403]], "relaxed_in": "r²SCAN", "starting_structure": "a calculated one from the Alexandria database"}, "values": {"mean_charges_e": {"Ti": 1.56, "Si": -1.63, "C": -1.93}, "charges_of_unlike_sites_e": {"Ti1": 1.75, "Ti2": 1.21, "Ti3": 1.73, "Ti4": 1.47}, "mean_basin_volumes_Å3": {"Ti": 9.1, "Si": 22.4, "C": 13.1}}, "ground_state": {"method": "r²SCAN", "program": "our DFT code", "energy_above_hull_meV_per_atom": 3, "magnetic_order": "none"}, "run_times": {"this_property": ["Our DFT code, r²SCAN single point with Bader charges (22 atoms, 441 k-points): 21 s on 16 vCPUs (AMD EPYC)."]}}